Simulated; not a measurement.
{"material": "amorphous Ta₆₇Zr₃₃ oxide", "family": "amorphous high-κ oxides", "design": {"base": "Ta", "second": "Zr", "second_percent": 33, "third": null, "third_percent": 0, "fourth": null, "fourth_percent": 0, "nitrogen": 0}, "nominal_atomic_percent": {"O": 70.01, "Ta": 20.09, "Zr": 9.9}, "method": "One cell of this glass, which learned potentials quenched from the melt and DFT then relaxed. One cell's values scatter about the glass's. Springs kept the hot anions from pairing. So fast a quench leaves more disorder than a real glass has, and the composition may really crystallise or unmix. VASP then calculated the cells in r²SCAN+rVV10 at one k-point, without spin. A cell counts as relaxed if no force is over 0.15 eV/Å. A learned potential proposes how the ions follow a strain or a field, and directions in which it slides are pinned. That can leave one cell's modulus a fifth too high. The moduli are Voigt's averages, an upper bound. Neighbours are counted within 1.32 times the cation's usual distance to its three nearest anions, and their means are over the cations. The mean bond length averages each kind of bond's median. The formation energy is from the elements' crystals and molecules, whose runs had their own cutoff and k-meshes, with no correction. The electrons' responses are plain r²SCAN's. The spectrum is of independent electrons on a finer mesh, with the empty bands raised by HSE06's shift. Tauc's line is fitted where α is 30,000 to 200,000 per cm, and no gap is given where it ends well below the cells' lowest transitions. The index is at 633 nm, from ε∞ in a finite field, with that spectrum's dispersion.", "check_against_measurements": {"summary": "Against measurements on dense films and bulk glasses of oxides and oxynitrides, this method's mean error, and its root-mean-square error in a change, were: density 1% low and 5% (45 cases); Young's modulus 18% low and 21% (29 cases); index 1% high and 3% (34 cases); dielectric constant κ 3% low and 37% (76 cases); Tauc gap 13% low and 23% (31 cases, and 1 with no value). Over amorphous materials of all sorts, they were 1% high and 2% for 50 bond lengths, and 1% high and 13% for 53 coordination numbers. No formation energy or thermal conductivity was compared.", "properties": {"density": {"bar": "met", "least_change_taken_as_resolved": "12%"}, "Young's modulus": {"bar": "missed, with an error in a change of 21% (23% among films), against a bar of 11% and 64% for predicting no change", "least_change_taken_as_resolved": "26%"}, "refractive index": {"bar": "missed, with an error in a change of 4.1% among films, against a bar of 3.5% and 19% for predicting no change", "least_change_taken_as_resolved": "7%"}, "dielectric constant κ": {"bar": "missed, with an error in a change of 37% (45% among films), against a bar of 15% and 90% for predicting no change", "least_change_taken_as_resolved": "57%"}, "Tauc gap": {"bar": "missed, with an error in a change of 23%, against a bar of 9% and 39% for predicting no change", "least_change_taken_as_resolved": "26%"}, "mean bond length": {"bar": "missed, with an error in a change of 2.7% among films, against a bar of 2% and 22% for predicting no change", "least_change_taken_as_resolved": "4%"}, "mean coordination number": {"bar": "missed, with an error in a change of 13% (15% among films), against a bar of 10% and 69% for predicting no change", "least_change_taken_as_resolved": "17%"}}}, "known_limit": "In the comparison with measurements, five of nine films with much La or Zr had a calculated κ of 1.6 to 1.8 times the measured one, though two of LaLuO₃ had a third too little. So a rise in κ that comes from adding either may not be real.", "atoms_in_the_cell": {"O": 68, "Ta": 20, "Zr": 9}, "density_g_per_cm3": 6.777, "youngs_modulus_gpa": 100.027, "mean_coordination": 5.828, "mean_bond_length_angstrom": 2.012, "formation_energy_ev_per_atom": -3.187, "bulk_modulus_gpa": 83.959, "shear_modulus_gpa": 38.429, "failures": [], "structure_from_the_learned_potential": {"cubic_cell_side_angstrom": 11.079, "positions_angstrom": {"O": [[8.076, 9.236, 3.036], [6.973, 5.162, 7.563], [2.477, 5.914, 0.575], [4.49, 4.846, 1.958], [7.72, 1.813, 9.565], [10.246, 10.51, 0.178], [2.714, 0.496, 9.341], [3.362, 6.208, 6.77], [7.936, 4.486, 10.181], [4.886, 4.321, 6.25], [8.251, 5.359, 1.72], [4.308, 0.908, 2.484], [9.357, 6.662, 7.484], [8.748, 3.851, 5.512], [6.179, 9.542, 1.169], [5.182, 1.398, 10.881], [0.711, 8.839, 2.15], [2.552, 5.041, 4.273], [0.629, 4.543, 2.076], [6.574, 3.996, 3.611], [6.337, 6.796, 3.363], [8.862, 7.215, 4.849], [3.388, 8.711, 5.263], [3.685, 2.929, 7.915], [5.502, 1.275, 8.222], [4.575, 0.432, 5.792], [7.418, 9.741, 5.416], [3.435, 9.128, 2.189], [10.843, 5.105, 5.226], [6.321, 9.774, 7.744], [7.284, 0.891, 3.713], [4.966, 9.999, 9.89], [9.993, 9.971, 5.467], [8.888, 8.069, 0.761], [3.358, 2.576, 5.233], [0.543, 2.528, 4.071], [1.731, 10.816, 3.536], [0.033, 1.344, 7.105], [3.741, 9.348, 7.711], [2.293, 7.007, 2.733], [9.885, 2.875, 0.457], [1.189, 9.903, 6.767], [0.884, 1.424, 1.693], [9.31, 1.43, 5.112], [6.329, 6.627, 0.609], [9.731, 3.812, 7.887], [0.792, 7.806, 5.107], [8.659, 0.12, 7.697], [9.122, 2.983, 2.947], [5.994, 7.491, 5.953], [9.879, 10.893, 2.667], [6.636, 2.301, 5.944], [1.349, 3.807, 6.704], [7.574, 7.213, 9.583], [3.39, 3.125, 10.766], [1.829, 8.399, 8.948], [6.47, 3.462, 1.033], [5.504, 9.432, 3.961], [1.931, 9.985, 0.205], [9.838, 6.021, 9.952], [0.689, 6.808, 7.402], [3.694, 8.121, 10.805], [10.314, 9.365, 8.557], [0.579, 7.576, 10.999], [2.83, 3.087, 2.389], [7.866, 0.994, 1.014], [5.131, 6.96, 8.703], [7.602, 9.953, 10.164]], "Ta": [[4.941, 10.158, 2.384], [2.88, 4.456, 5.976], [10.786, 2.929, 2.159], [10.56, 10.641, 7.13], [4.91, 2.148, 6.52], [7.787, 2.748, 4.418], [8.35, 6.449, 0.109], [7.18, 0.037, 8.746], [0.496, 10.605, 1.408], [8.654, 5.13, 8.491], [7.309, 8.12, 4.375], [8.742, 10.869, 4.258], [3.158, 9.693, 9.582], [10.462, 6.704, 5.854], [5.404, 6.105, 7.1], [3.962, 1.87, 9.494], [8.01, 2.618, 0.102], [2.515, 5.091, 2.27], [6.395, 5.312, 2.203], [2.13, 7.81, 0.862]], "Zr": [[2.201, 8.17, 6.908], [2.298, 1.647, 3.697], [4.584, 2.666, 1.265], [5.918, 8.168, 10.246], [1.981, 8.828, 3.839], [5.151, 9.646, 6.143], [10.569, 3.03, 6.091], [10.934, 7.612, 9.108], [8.399, 10.095, 1.051]]}}, "structure_relaxed_by_dft": {"cubic_cell_side_angstrom": 11.064, "positions_angstrom": {"O": [[8.068, 9.227, 3.028], [6.942, 5.136, 7.575], [2.497, 5.914, 0.567], [4.485, 4.834, 1.953], [7.7, 1.801, 9.566], [10.232, 10.502, 0.174], [2.702, 0.51, 9.332], [3.365, 6.201, 6.778], [7.935, 4.465, 10.186], [4.888, 4.323, 6.217], [8.259, 5.353, 1.74], [4.287, 0.911, 2.488], [9.332, 6.653, 7.479], [8.737, 3.864, 5.497], [6.173, 9.49, 1.158], [5.166, 1.408, 10.864], [0.726, 8.826, 2.145], [2.555, 5.036, 4.268], [0.622, 4.555, 2.062], [6.553, 3.995, 3.616], [6.302, 6.794, 3.345], [8.85, 7.199, 4.82], [3.39, 8.681, 5.258], [3.675, 2.964, 7.887], [5.477, 1.287, 8.213], [4.568, 0.435, 5.77], [7.41, 9.728, 5.407], [3.437, 9.13, 2.178], [10.834, 5.1, 5.204], [6.309, 9.75, 7.73], [7.255, 0.886, 3.713], [4.972, 10.014, 9.879], [9.977, 9.951, 5.472], [8.906, 8.055, 0.756], [3.343, 2.579, 5.231], [0.532, 2.525, 4.051], [1.731, 10.795, 3.532], [0.021, 1.348, 7.119], [3.732, 9.344, 7.698], [2.299, 7.001, 2.722], [9.894, 2.843, 0.436], [1.193, 9.894, 6.78], [0.903, 1.431, 1.698], [9.304, 1.435, 5.088], [6.338, 6.596, 0.595], [9.702, 3.793, 7.885], [0.794, 7.795, 5.107], [8.625, 0.119, 7.682], [9.083, 2.976, 2.907], [6.0, 7.488, 5.936], [9.883, 10.868, 2.67], [6.639, 2.296, 5.941], [1.326, 3.81, 6.707], [7.589, 7.173, 9.563], [3.374, 3.145, 10.762], [1.836, 8.362, 8.954], [6.469, 3.463, 1.044], [5.497, 9.412, 3.955], [1.93, 9.972, 0.198], [9.843, 5.989, 9.944], [0.683, 6.789, 7.397], [3.708, 8.13, 10.785], [10.304, 9.367, 8.578], [0.565, 7.557, 11.007], [2.826, 3.09, 2.392], [7.843, 0.974, 1.024], [5.142, 6.989, 8.677], [7.589, 9.914, 10.146]], "Ta": [[4.949, 10.15, 2.372], [2.87, 4.445, 5.978], [10.776, 2.929, 2.158], [10.542, 10.628, 7.141], [4.907, 2.157, 6.503], [7.778, 2.747, 4.401], [8.371, 6.425, 0.122], [7.145, 0.034, 8.742], [0.498, 10.596, 1.415], [8.626, 5.122, 8.484], [7.291, 8.098, 4.359], [8.721, 10.85, 4.266], [3.163, 9.691, 9.559], [10.439, 6.696, 5.844], [5.391, 6.108, 7.082], [3.934, 1.898, 9.475], [8.011, 2.61, 0.117], [2.508, 5.084, 2.26], [6.385, 5.301, 2.19], [2.136, 7.811, 0.856]], "Zr": [[2.189, 8.147, 6.911], [2.297, 1.64, 3.694], [4.578, 2.664, 1.269], [5.936, 8.164, 10.227], [1.98, 8.803, 3.836], [5.13, 9.638, 6.123], [10.547, 3.035, 6.097], [10.924, 7.602, 9.118], [8.395, 10.074, 1.045]]}}, "run_times": ["melt and quench on the learned potential PET-MAD-S 1.6 (with VASP's single points, to correct its pressure), 6 runs (97 to 100 atoms): 3,324 to 7,457 s each on 4 vCPUs (AMD EPYC, Intel Xeon).", "r²SCAN+rVV10 relaxation in VASP, 6 runs (97 to 100 atoms): 479 to 2,809 s each on 16 vCPUs (AMD EPYC, Intel Xeon).", "r²SCAN response to a field in VASP, 4 runs (100 atoms): 1,659 to 3,192 s each on 16 vCPUs (AMD EPYC).", "r²SCAN+rVV10 force constants in VASP, 4 runs (100 atoms): 676 to 943 s each on 16 vCPUs (AMD EPYC).", "r²SCAN+rVV10 elastic constants in VASP, 6 runs (97 to 100 atoms): 937 to 1,542 s each on 16 vCPUs (AMD EPYC, Intel Xeon).", "HSE06 levels in VASP, 4 runs (100 atoms): 219 to 404 s each on 16 vCPUs (AMD EPYC).", "r²SCAN optical spectrum in VASP, 4 runs (100 atoms): 920 to 1,114 s each on 16 vCPUs (AMD EPYC)."]}